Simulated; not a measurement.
{"formula": "Y2GaAlGe", "space_group": "Pmmn", "property": "optical response and colour of a metal", "method": {"name": "r²SCAN", "program": "dft", "known_error": "In our tests on 21 metals, its reflectance near 633 nm missed the measured one by 4 percentage points in the median, but by 19 to 28 in copper, TiN and AuAl₂, and in an earlier test by 38 in VN."}, "notes": ["The spectrum is that of independent particles, without local fields or spin–orbit coupling. The free electrons' damping isn't calculated, but taken as 0.1 eV. The transitions between bands are smeared by 0.1 eV, and their lifetimes, which would smooth peaks and dips, are left out.", "A reflectance is a flat surface's at normal incidence, and the colour is that of its mirror reflection in daylight. They and ε are means over polarisations. The film is free-standing and has that mean ε, and the sunlight is AM1.5G. The sphere is far smaller than the wavelength, and a value for a range is a mean over photon energy.", "The lowest plasmon is taken as the first energy at which ε₁ rises through zero with an ε₂ under 2, or under 5 if that zero is sharp. The strongest peak of energy loss can lie far higher. Over 8 eV ε₁ often grazes zero, so the plasmon can be many eV wide, and another zero could have counted. Its energy hasn't been tested against measurement."], "structure": {"origin_choice": 2, "cell": {"a": 4.274, "b": 7.231, "c": 7.514}, "sites": [["Y", "4e", 0.25, 0.5027, 0.2251], ["Ga", "2a", 0.25, 0.25, 0.5938], ["Al", "2b", 0.25, 0.75, 0.5834], ["Ge", "2b", 0.25, 0.75, 0.9128]], "relaxed_in": "r²SCAN", "starting_structure": "a calculated one from the Alexandria database"}, "values": {"unscreened_plasma_energy_of_free_electrons_eV": 2.72, "least_unscreened_plasma_energy_over_polarisations_eV": 2.56, "polarisation_of_plasmon_and_onset": "none, as they are those of the mean ε", "lowest_plasmon_eV": 14.26, "interband_onset_eV": null, "reflectance_percent": {"450 nm": 41, "550 nm": 49, "633 nm": 52, "650 nm": 52}, "permittivity_at_633_nm": {"ε1": -1.1, "ε2": 16}, "interband_ε2": {"0.5 eV": 44, "0.75 eV": 42, "1 eV": 25, "1.25 eV": 25, "1.5 eV": 22, "2 eV": 15, "3 eV": 11, "5 eV": 10}, "plasmonic_quality_−ε1/ε2_at_633_nm": 0.07, "colour_CIELAB": {"L*": 75, "a*": 0, "b*": 8, "C*": 8}, "sunlight_absorbed_by_an_opaque_piece_percent": 47, "daylight_through_a_10_nm_film_percent": 32, "width_of_hyperbolic_range_eV": 0.0, "absorption_of_a_small_sphere_in_water_um2_per_um3": {"400 to 700 nm": 18, "700 to 1350 nm": 6.0}, "mean_interband_ε2_from_800_to_2500_nm": 30}, "ground_state": {"method": "r²SCAN", "program": "dft", "energy_above_hull_meV_per_atom": 95, "magnetic_order": "none"}, "notes_on_the_results": {"notes": ["The free electrons' plasma energy is 2.72 eV (2.8 along a, 2.6 along b and 2.8 along c). The mean ε₁ first rises through zero at 0.59 eV, but with an ε₂ of 44 that is too damped to count as a plasmon. The lowest zero that is sharp, or has little loss, is the plasmon at 14.26 eV.", "The mean ε₂ of the transitions between bands is already over 1 at 0.3 eV, the lowest energy that is looked at, so no onset is given. A clear window, in which it stays under 1 just above the plasmon, is looked for only where the plasmon lies under 5 eV.", "At 633 nm, by axis, ε is −5.0 + 17i along a, −1.7 + 16i along b and 3.2 + 15i along c. Depending on the polarisation, it reflects 58% along a, 52% along b and 46% along c, a contrast of 12 points.", "The absorption of a small sphere of it in water has no strong, clear peak between 0.5 and 5 eV, but rises to 54 μm² per μm³ by 5 eV. The sphere's plasmon needs ε₁ near −3.5 and a small ε₂.", "From 1.31 eV to 2.54 eV, ε₁ is negative for one polarisation and positive for another, and that is the widest of several such stretches. But to count as hyperbolic it has to be larger in size than ε₂ in both, and no such range is 0.05 eV wide. Within that stretch it comes nearest at 2.12 eV, where ε is −4.3 + 13i along a, −0.86 + 14i along b and 4.7 + 15i along c."]}, "run_times": {"this_property": ["r²SCAN single point with independent-particle optics (10 atoms, 240 k-points, 60-point k-mesh for the optics, 140 bands, k·p interpolation between the k-points): 48 s on 4 vCPUs (AMD EPYC)."]}}